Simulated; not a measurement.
{"formula": "Cu2NbGe", "space_group": "P4/mmm", "property": "relaxed structure and formation energy", "method": {"name": "r²SCAN", "program": "dft", "known_error": "On alloys and other crystals with few anions or none in our tests, it missed measured formation enthalpies by 0.05 eV per atom and volumes by 1.5% on average. Its competing phases and elements may have used any of our builds. Put on one zero, their energies agreed within 0.13 meV per atom in nine of ten, but about one magnetic run in fifty ended in another state."}, "notes": ["A learned potential took the relaxation's first steps, and DFT finished it. No distortion of lower symmetry was looked for, except any that an order of spins or orbitals brings, so the crystal may be unstable against one.", "The hull is built from a list of measured and predicted phases of these elements, in the same method. Most of those were relaxed by a learned potential and then loosely by DFT, which in a few left the potential's cell as it was.", "In our tests the cohesive energies of 22 transition metals missed by 0.4 eV per atom on average, and a compound carries its elements' errors in proportion.", "The states at the Fermi level are averaged over about 0.1 eV.", "The formation energy is relative to fcc Cu, bcc Nb and diamond Ge.", "Our list of phases has no other structure of this formula, so none was compared."], "structure": {"cell": {"a": 3.743, "c": 4.012}, "sites": [["Cu", "2e", 0, 0.5, 0.5], ["Nb", "1a", 0, 0, 0], ["Ge", "1c", 0.5, 0.5, 0]], "relaxed_in": "r²SCAN", "before_relaxation": {"source": "a calculated one from the Alexandria database", "space_group": "P4/mmm", "cell": {"a": 3.777, "c": 4.053}, "sites": [["Cu", "2e", 0, 0.5, 0.5], ["Nb", "1a", 0, 0, 0], ["Ge", "1c", 0.5, 0.5, 0]]}}, "values": {"formation_energy_eV_per_atom": -0.134, "energy_above_hull_meV_per_atom": 124, "cohesive_energy_eV_per_atom": 4.66, "band_gap_eV": 0.0, "states_at_fermi_level_per_eV_per_atom": 0.38, "unenhanced_sommerfeld_coefficient_mJ_per_K2_per_mol_of_atoms": 0.89, "density_g_per_cm3": 8.65, "volume_Å3_per_atom": 14.05, "magnetic_order": "none", "dimensions_of_bonding": 3, "is_polar": false, "nearest_neighbours_Å": {"Cu–Cu": 2.65, "Nb–Ge": 2.65}, "neighbours": {"Cu": "4 Cu at 2.65 Å, 4 Nb at 2.74 Å and 4 Ge at 2.74 Å [cuboctahedron]", "Nb": "4 Ge at 2.65 Å and 8 Cu at 2.74 Å [cuboctahedron]", "Ge": "4 Nb at 2.65 Å and 8 Cu at 2.74 Å [cuboctahedron]"}, "shortest_distances_of_other_pairs_Å": {"Nb–Nb": 3.74, "Ge–Ge": 3.74}, "lowest_mixture_of_other_formulas": [{"formula": "NbCuGe", "space_group": "P4/nmm", "share_of_atoms": 0.75, "formation_energy_eV_per_atom": -0.344, "structure_is_from": "OQMD"}, {"formula": "Cu", "share_of_atoms": 0.25}], "energy_above_that_mixture_meV_per_atom": 124}, "notes_on_the_results": {"notes": ["No lower state came from starting with parallel or opposed spins."]}, "run_times": {"relaxation_and_ground_state": ["The learned potential PET-MAD, first guess at the structure, which DFT may not use (4 atoms): 17 s on 4 vCPUs (AMD EPYC).", "r²SCAN single point, 11 runs: from 8 s (4 atoms, 150 k-points, spin-polarised) to 21 s (8 atoms, 320 k-points, spin-polarised, light settings) on 4 vCPUs (Intel Xeon), summing to 2.4 min.", "r²SCAN relaxation (4 atoms, 686 k-points, 4 steps): 13 s on 4 vCPUs (Intel Xeon).", "r²SCAN relaxation (4 atoms, 3,564 k-points, 4 steps): 9 s on 16 vCPUs (Intel Xeon).", "r²SCAN single point with band energies (4 atoms, 768 k-points, bands at 342 k-points): 12 s on 4 vCPUs (Intel Xeon).", "Together these used 15 vCPU-minutes."]}}